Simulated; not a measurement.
{"formula": "Nb2AuIn", "space_group": "I4/mmm", "property": "plasma frequency and Fermi velocity", "method": {"name": "r²SCAN", "program": "The DFT code and BoltzTraP2 26.3.1", "known_error": "In our tests on 28 metals, its plasma frequencies missed the measured ones by 13% in the median and were mostly too high, most of all in the magnets Fe and FeSn, at 1.7 and 2.6 times the measured."}, "notes": ["BoltzTraP2 interpolated the bands from 625 irreducible k-points. The sums over the Fermi surface are at 300 K, without spin–orbit coupling. The plasma frequency is Drude's, unscreened. All electrons are taken to have one mean free path λ, which isn't calculated. Correlations that make electrons heavier are left out."], "structure": {"cell": {"a": 4.014, "c": 9.048}, "sites": [["Nb", "4d", 0, 0.5, 0.25], ["Au", "2a", 0, 0, 0], ["In", "2b", 0, 0, 0.5]], "relaxed_in": "r²SCAN", "starting_structure": "a calculated one from the Alexandria database"}, "values": {"plasma_frequency_eV": 4.81, "rms_fermi_velocity_1e5_m_per_s": 4.72, "resistivity_times_mean_free_path_1e-16_ohm_m2": 11.5, "lowest_plasma_frequency_eV": 4.08, "highest_plasma_frequency_eV": 5.13, "resistivity_times_mean_free_path_along_best_axis_1e-16_ohm_m2": 9.67, "resistivity_times_mean_free_path_along_worst_axis_1e-16_ohm_m2": 18.8}, "ground_state": {"method": "r²SCAN", "program": "dft", "energy_above_hull_meV_per_atom": 17, "magnetic_order": "none"}, "notes_on_the_results": {"notes": ["The plasma frequency is 5.13 eV in the ab plane and 4.08 along c, with a root mean square of 4.81. On their own k-mesh, these sums have 0.72 states per eV and atom at the Fermi level.", "The resistivity times λ is 9.67 × 10⁻¹⁶ Ω m² in the ab plane and 18.8 along c, with a harmonic mean of 11.5."]}, "run_times": {"this_property": ["r²SCAN single point with band energies, 5 runs (4 atoms, 600 k-points): from 10 s (bands at 100 k-points) to 16 s (bands at 625 k-points) on 4 vCPUs (AMD EPYC), summing to 69 s.", "BoltzTraP2, band interpolation and Boltzmann transport, 3 runs (4 atoms, 4 bands): from 11 s (100 irreducible k-points) to 16 s (625 irreducible k-points) on 4 vCPUs (AMD EPYC), summing to 42 s.", "Together these used 7.4 vCPU-minutes."]}}